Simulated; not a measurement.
{"formula": "CuInTe2", "space_group": "I-42d", "property": "sound speeds, the Debye temperature, and rough estimates of the thermal conductivity", "method": {"name": "Christoffel's equation for sound, starting from the crystal as relaxed in revPBE+D3", "program": "dft", "run_in": "revPBE+D3", "by_quantity": ["Debye temperature, longitudinal speed of sound, transverse speed of sound: revPBE+D3, from the elastic constants"], "in_general": "The elastic constants, from strained cells in the ground state's own method, give the speeds and the Debye temperature. Cahill's model gives the conductivity of a glass, and Slack's formula a rough one for the crystal, with no scattering calculated and the anharmonicity guessed from Poisson's ratio. In our test on 51 measured crystals, with r²SCAN's elastic constants, Slack's was typically off by a factor of 2.6, either way. The ground state's own program gives the stresses. Our own scripts fit the elastic constants to them, and apply the published formulas."}, "structure": {"cell": {"a": 6.173, "c": 12.369}, "sites": [["Cu", "4a", 0, 0, 0], ["In", "4b", 0, 0, 0.5], ["Te", "8d", 0.2144, 0.25, 0.125]], "relaxed_in": "revPBE+D3", "starting_structure": "a measured one from the Crystallography Open Database"}, "values": {"longitudinal_sound_speed_of_a_polycrystal_in_km/s": 3.54, "shear_sound_speed_of_a_polycrystal_in_km/s": 1.77, "Debye_mean_of_the_sound_speeds_in_km/s": 1.96, "highest_sound_speed_in_any_direction_in_km/s": 3.78, "lowest_sound_speed_in_any_direction_in_km/s": 1.36, "acoustic_impedance_of_a_polycrystal_in_MRayl": 21.7, "Debye_temperature_from_the_elastic_constants_in_K": 189, "least_lattice_thermal_conductivity_at_300_K_by_Cahill's_model_in_W/(m_K)": 0.4, "lattice_thermal_conductivity_at_300_K_by_Slack's_formula_in_W/(m_K)": 1.4}, "notes_on_the_results": {"notes": ["Sound, from the elastic constants by the DFT code's revPBE+D3: in a polycrystal 3.54 km/s lengthwise and 1.77 in shear, from a bulk modulus of 51.2 GPa, a shear modulus of 19.2 GPa and a density of 6.11 g/cm³. Its acoustic impedance is 21.7 MRayl.", "The three waves' speeds in km/s are 3.30, 2.12 and 2.10 along a; 3.29, 2.10 and 2.10 along c. Over all directions they range from 1.36 to 3.78.", "Debye temperature: 189 K, from a mean speed of 1.96 km/s, which is over the single crystal's directions and weights the slowest waves most.", "Cahill's model gives 0.40 W/(m K) at 300 K for the conductivity that its lattice would have as a glass, which is roughly the least that it could have.", "Slack's formula gives 1.4 W/(m K) at 300 K, for 8 atoms in the primitive cell and a Grüneisen parameter of 2.00, which is only guessed from Poisson's ratio, 0.33. No scattering of phonons was calculated."]}, "run_times": {"this_calculation": ["revPBE+D3 relaxation in a fixed cell for the elastic constants, 4 runs (8 atoms, 11×11×11 k-mesh): from 2.0 min (6 steps) to 4.1 min (5 steps) on 16 vCPUs, summing to 12 min."]}}